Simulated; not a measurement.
{"material": "amorphous Ca₀.₈Nb₀.₂O₁.₁₁N₀.₁₂ on 4H-SiC", "family": "amorphous insulators on GaN and silicon carbide", "design": {"channel": "4H-SiC", "host": "Ca", "guest": "Nb", "share": 0.2, "nitrogen": 0.1}, "what": "one cell of amorphous Ca₀.₈Nb₀.₂O₁.₁₁N₀.₁₂", "formula": "Ca40Nb10N6O56", "method": "Quenched from the melt with the learned potential PET-MAD, which also gave the vibrations, and relaxed with its cell in r²SCAN (our DFT code). The gap with vibrations is from one snapshot, so its difference from the gap at rest is noisy. A gap is at Γ. It passes over one filled level for every 20 anions, and up to as many empty ones that are spread over fewer than ten atoms. The optical permittivity is from r²SCAN in VASP.", "check_against_measurements": {"summary": "Barriers for holes were compared with 18 photoemission values from three groups, mostly of simple oxides on GaN. A change of insulator within one group's values was 0.63 eV off, against 1.03 eV for predicting no change, but among the metal oxides alone it was hardly better than predicting no change. Barriers for electrons failed the same check (1.6 eV off, no better than no change), and oxynitrides, the interface's own dipole and the other properties are unchecked.", "properties": {"barrier for holes": {"bar": "missed, with an error in a change of 0.63 eV, where 0.5 was allowed and predicting no change gives 1.03", "least_change_taken_as_resolved": "0.65 eV"}}, "failed": {"barrier for electrons": "an error in a change of 1.63 eV, against a bar of 0.50 and 1.60 for predicting no change"}}, "known_limit": "Against 12 measured cases on GaN and SiC, ten of this method's conduction edges were within about 0.8 eV, as often high as low. MgO's was about 3 eV too low, and that of an oxide of Al and Ti 1.5 eV too high. So a change in the barrier for electrons between insulators was no better than predicting none.", "caveats": ["By our own rule, a cell is partly crystallised if its cations' strongest Bragg peak is over half a perfect crystal's. Glassy ones have 0.15 to 0.4 of it, and some lie between.", "The hybrid's gaps of these glasses can miss those of real films by about 2 eV either way. Silica's is 9.9 eV against a measured 8.9 (Afanas'ev and Stesmans, 2000), and MgO's barriers on GaN are 2.3 eV for holes and 0.1 for electrons, against a measured 1.2 and 2.8 (Supardan and colleagues, 2019)."], "quench_ps": 13.8, "partly_crystallised": false, "gap_ev": {"r2scan": 2.9, "hse06": 3.768, "dielectric_dependent_pbe0": 4.935, "dielectric_dependent_pbe0_with_vibrations": 4.714}, "cations": {"Ca": {"anions_around": 5.2, "median_bond_angstrom": 2.331}, "Nb": {"anions_around": 5.0, "median_bond_angstrom": 1.957}}, "largest_force_left_ev_angstrom": 0.06, "structure_from_learned_potential": {"lattice_angstrom": [[12.501, 0.0, 0.0], [0.0, 12.501, 0.0], [0.0, 0.0, 12.501]], "sites_fractional": [["N", 0.8846, 0.8148, 0.0489], ["O", 0.9963, 0.5802, 0.0912], ["Nb", 0.9679, 0.4024, 0.6842], ["Ca", 0.0247, 0.426, 0.1821], ["Ca", 0.4746, 0.6118, 0.7363], ["O", 0.3579, 0.8924, 0.5038], ["O", 0.136, 0.7757, 0.5306], ["Ca", 0.8062, 0.2115, 0.6971], ["Ca", 0.8622, 0.6646, 0.1699], ["O", 0.8579, 0.4618, 0.7734], ["Ca", 0.015, 0.2199, 0.9598], ["O", 0.4217, 0.1421, 0.6852], ["Nb", 0.0072, 0.896, 0.627], ["Ca", 0.2232, 0.4801, 0.6286], ["Ca", 0.2353, 0.0579, 0.0117], ["Ca", 0.0471, 0.7315, 0.9784], ["Ca", 0.2476, 0.3151, 0.0786], ["O", 0.0439, 0.8098, 0.7506], ["Ca", 0.6181, 0.1861, 0.4694], ["O", 0.1191, 0.1579, 0.098], ["O", 0.0958, 0.3298, 0.6098], ["O", 0.9996, 0.9337, 0.4745], ["Ca", 0.19, 0.9508, 0.4606], ["Ca", 0.9846, 0.9747, 0.0796], ["O", 0.3196, 0.6276, 0.648], ["O", 0.5565, 0.2017, 0.8627], ["O", 0.0704, 0.5086, 0.7377], ["Ca", 0.8936, 0.0295, 0.3716], ["O", 0.9694, 0.2743, 0.7667], ["O", 0.2026, 0.6786, 0.9047], ["O", 0.9304, 0.0058, 0.6894], ["O", 0.5231, 0.4893, 0.2243], ["O", 0.4697, 0.6989, 0.1653], ["O", 0.2811, 0.8898, 0.7999], ["Nb", 0.5689, 0.8335, 0.8315], ["Ca", 0.8312, 0.1945, 0.1321], ["Ca", 0.5127, 0.9506, 0.4476], ["O", 0.5848, 0.0436, 0.5833], ["O", 0.0325, 0.1812, 0.4079], ["O", 0.8678, 0.3552, 0.5749], ["O", 0.1295, 0.9044, 0.9949], ["Ca", 0.4502, 0.3536, 0.886], ["Nb", 0.8925, 0.5052, 0.4308], ["Nb", 0.6334, 0.0721, 0.2415], ["N", 0.7436, 0.1475, 0.3096], ["Nb", 0.5306, 0.6233, 0.2741], ["Ca", 0.5405, 0.8455, 0.0884], ["Ca", 0.4848, 0.5721, 0.0193], ["Nb", 0.7134, 0.8186, 0.3394], ["O", 0.912, 0.6196, 0.3395], ["Ca", 0.9445, 0.6586, 0.7196], ["O", 0.9407, 0.5611, 0.5613], ["O", 0.6316, 0.253, 0.6589], ["O", 0.674, 0.85, 0.48], ["O", 0.5199, 0.9843, 0.8207], ["Ca", 0.3876, 0.9562, 0.6803], ["Ca", 0.6704, 0.4197, 0.5734], ["O", 0.7583, 0.4503, 0.415], ["Ca", 0.735, 0.0437, 0.9344], ["O", 0.5329, 0.3447, 0.486], ["N", 0.626, 0.908, 0.2605], ["Ca", 0.4869, 0.0892, 0.9839], ["O", 0.4408, 0.6181, 0.3908], ["O", 0.8863, 0.097, 0.9937], ["O", 0.1605, 0.3063, 0.2496], ["O", 0.6713, 0.8773, 0.9585], ["O", 0.355, 0.4484, 0.0073], ["O", 0.7151, 0.0711, 0.7581], ["Nb", 0.1019, 0.1528, 0.2528], ["O", 0.715, 0.6575, 0.0477], ["Ca", 0.3026, 0.8197, 0.9614], ["Ca", 0.3666, 0.0754, 0.2133], ["Ca", 0.9781, 0.7547, 0.4413], ["Ca", 0.707, 0.5535, 0.8248], ["O", 0.9612, 0.0872, 0.2221], ["O", 0.1204, 0.3758, 0.9479], ["Ca", 0.0206, 0.1429, 0.5884], ["Ca", 0.1239, 0.9715, 0.8202], ["O", 0.1566, 0.1349, 0.8713], ["Ca", 0.9556, 0.4744, 0.9491], ["O", 0.3201, 0.3872, 0.7544], ["Ca", 0.7587, 0.9794, 0.6095], ["O", 0.6425, 0.1044, 0.0897], ["O", 0.3977, 0.9531, 0.0711], ["O", 0.6768, 0.6734, 0.3022], ["Ca", 0.2102, 0.7407, 0.7344], ["Ca", 0.8639, 0.2617, 0.4139], ["O", 0.1315, 0.9972, 0.6285], ["Ca", 0.4262, 0.4188, 0.3763], ["O", 0.8841, 0.6558, 0.888], ["N", 0.4829, 0.7488, 0.9151], ["Nb", 0.5686, 0.1301, 0.7289], ["O", 0.5272, 0.7944, 0.688], ["O", 0.981, 0.4047, 0.3655], ["Nb", 0.7835, 0.7561, 0.9596], ["O", 0.7074, 0.7503, 0.8008], ["Ca", 0.316, 0.7202, 0.4995], ["O", 0.8815, 0.7962, 0.5995], ["O", 0.5451, 0.5014, 0.869], ["O", 0.2956, 0.3917, 0.4896], ["Ca", 0.1404, 0.3295, 0.4295], ["Ca", 0.2304, 0.5069, 0.8957], ["Ca", 0.1721, 0.2828, 0.7881], ["O", 0.8295, 0.1293, 0.5328], ["O", 0.856, 0.8457, 0.3167], ["O", 0.6384, 0.569, 0.6572], ["Ca", 0.4061, 0.3047, 0.6085], ["O", 0.3609, 0.1825, 0.0628], ["N", 0.2018, 0.0544, 0.2946], ["N", 0.5139, 0.1035, 0.3262], ["O", 0.9164, 0.3402, 0.0745], ["Ca", 0.6871, 0.7303, 0.6212]]}, "structure_after_r2scan": {"lattice_angstrom": [[12.417, -0.098, 0.061], [-0.098, 12.862, 0.2], [0.061, 0.2, 11.979]], "sites_fractional": [["N", 0.862, 0.7873, 0.0235], ["O", 0.9664, 0.5507, 0.0629], ["Nb", 0.9632, 0.3985, 0.6762], ["Ca", 0.0247, 0.4046, 0.1641], ["Ca", 0.4843, 0.6232, 0.7254], ["O", 0.3544, 0.8969, 0.5414], ["O", 0.1398, 0.7799, 0.5175], ["Ca", 0.7937, 0.2317, 0.712], ["Ca", 0.8297, 0.629, 0.1485], ["O", 0.8444, 0.4288, 0.7781], ["Ca", 0.0309, 0.1891, 0.9698], ["O", 0.418, 0.1545, 0.6463], ["Nb", 0.026, 0.873, 0.6333], ["Ca", 0.2129, 0.4949, 0.6299], ["Ca", 0.27, 0.072, 0.9605], ["Ca", 0.0444, 0.7084, 0.9835], ["Ca", 0.2586, 0.3117, 0.083], ["O", 0.0691, 0.7848, 0.7641], ["Ca", 0.5848, 0.2003, 0.4532], ["O", 0.1654, 0.1446, 0.0955], ["O", 0.0894, 0.333, 0.611], ["O", 0.0053, 0.9318, 0.4818], ["Ca", 0.1978, 0.9513, 0.4625], ["Ca", 0.9644, 0.9258, 0.1192], ["O", 0.3117, 0.6353, 0.6638], ["O", 0.5386, 0.2194, 0.8366], ["O", 0.0613, 0.4895, 0.7638], ["Ca", 0.9056, 0.039, 0.3893], ["O", 0.9679, 0.2697, 0.7728], ["O", 0.2146, 0.6745, 0.9397], ["O", 0.9424, 0.9638, 0.7188], ["O", 0.5204, 0.5225, 0.2151], ["O", 0.4565, 0.7244, 0.1564], ["O", 0.2606, 0.9203, 0.8559], ["Nb", 0.5508, 0.8563, 0.8129], ["Ca", 0.8412, 0.1567, 0.1284], ["Ca", 0.5296, 0.9119, 0.5098], ["O", 0.6033, 0.0517, 0.5777], ["O", 0.0332, 0.1819, 0.4013], ["O", 0.855, 0.367, 0.5656], ["O", 0.1072, 0.8633, 0.0376], ["Ca", 0.4387, 0.356, 0.896], ["Nb", 0.9002, 0.5096, 0.4233], ["Nb", 0.6374, 0.0705, 0.2478], ["N", 0.7476, 0.1422, 0.3227], ["Nb", 0.5274, 0.651, 0.2672], ["Ca", 0.5355, 0.8765, 0.1089], ["Ca", 0.476, 0.5866, 0.0111], ["Nb", 0.7255, 0.8288, 0.3385], ["O", 0.9248, 0.6256, 0.3288], ["Ca", 0.9695, 0.6432, 0.7158], ["O", 0.9731, 0.5374, 0.5614], ["O", 0.631, 0.2562, 0.6341], ["O", 0.7147, 0.8448, 0.4908], ["O", 0.493, 0.9988, 0.8024], ["Ca", 0.3209, 0.0022, 0.6967], ["Ca", 0.6634, 0.4327, 0.5601], ["O", 0.7568, 0.4925, 0.4083], ["Ca", 0.7699, 0.9932, 0.9185], ["O", 0.5196, 0.3648, 0.4722], ["N", 0.6157, 0.9135, 0.2887], ["Ca", 0.5192, 0.1033, 0.9762], ["O", 0.441, 0.6404, 0.3928], ["O", 0.9187, 0.0502, 0.9905], ["O", 0.1612, 0.3008, 0.2451], ["O", 0.6403, 0.8647, 0.9639], ["O", 0.3503, 0.455, 0.0223], ["O", 0.7045, 0.0896, 0.7773], ["Nb", 0.1128, 0.147, 0.2541], ["O", 0.6892, 0.6345, 0.0109], ["Ca", 0.2865, 0.8258, 0.0155], ["Ca", 0.3596, 0.0956, 0.1947], ["Ca", 0.9886, 0.7676, 0.4188], ["Ca", 0.7013, 0.5237, 0.8322], ["O", 0.9784, 0.0722, 0.2205], ["O", 0.1248, 0.36, 0.9648], ["Ca", 0.0282, 0.1238, 0.6488], ["Ca", 0.0798, 0.951, 0.8655], ["O", 0.144, 0.1247, 0.8322], ["Ca", 0.9541, 0.4243, 0.9335], ["O", 0.3079, 0.3934, 0.7563], ["Ca", 0.7685, 0.9878, 0.6377], ["O", 0.6694, 0.0761, 0.0857], ["O", 0.3988, 0.9743, 0.0694], ["O", 0.6796, 0.6948, 0.2814], ["Ca", 0.2542, 0.7585, 0.7802], ["Ca", 0.8701, 0.2533, 0.4295], ["O", 0.1448, 0.9785, 0.6406], ["Ca", 0.414, 0.4462, 0.3642], ["O", 0.8187, 0.6648, 0.8166], ["N", 0.4617, 0.7563, 0.8762], ["Nb", 0.5603, 0.1376, 0.7099], ["O", 0.5515, 0.8005, 0.6653], ["O", 0.9707, 0.4031, 0.351], ["Nb", 0.7537, 0.75, 0.9303], ["O", 0.722, 0.8484, 0.7844], ["Ca", 0.3117, 0.7307, 0.5101], ["O", 0.9154, 0.7672, 0.5943], ["O", 0.528, 0.5047, 0.8625], ["O", 0.2831, 0.4135, 0.4842], ["Ca", 0.134, 0.3302, 0.4267], ["Ca", 0.2264, 0.507, 0.9058], ["Ca", 0.1623, 0.2943, 0.7913], ["O", 0.8619, 0.1311, 0.5707], ["O", 0.8644, 0.87, 0.2938], ["O", 0.6484, 0.5739, 0.6588], ["Ca", 0.3959, 0.3251, 0.6061], ["O", 0.3818, 0.2022, 0.0197], ["N", 0.2161, 0.0663, 0.314], ["N", 0.5131, 0.1312, 0.2907], ["O", 0.9201, 0.2998, 0.07], ["Ca", 0.7296, 0.7295, 0.6447]]}, "run_times": ["r²SCAN and HSE06 on the channel's crystal in our DFT code (8 atoms): 8 s on 16 vCPUs (Intel Xeon).", "melt, quench and vibrations of the glass with PET-MAD, 6 runs (112 atoms): 1,343 to 2,165 s each on 4 vCPUs (AMD EPYC, Intel Xeon).", "r²SCAN relaxation of the glass in our DFT code, 6 runs (112 atoms): 249 to 1,914 s each on 16 vCPUs (AMD EPYC, Intel Xeon).", "levels of the glass in our DFT code, once with HSE06 and twice with dielectric-dependent PBE0, 6 runs (112 atoms): 320 to 601 s each on 16 vCPUs (AMD EPYC, Intel Xeon).", "melt and quench of the insulator on the channel with PET-MAD, 10 runs (280 atoms): 1,275 to 2,240 s each on 16 vCPUs (AMD EPYC).", "r²SCAN relaxation of the stack in our DFT code, 10 runs (376 atoms): 302 to 714 s each on 16 vCPUs (AMD EPYC, Intel Xeon)."]}